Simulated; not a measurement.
{"formula": "ZrPd4Zn5", "space_group": "P4/mmm", "property": "relaxed structure and formation energy", "method": {"name": "r²SCAN", "program": "dft", "known_error": "On alloys and other crystals with few anions or none in our tests, it missed measured formation enthalpies by 0.05 eV per atom and volumes by 1.5% on average. Its competing phases and elements may have used any of our builds. Put on one zero, their energies agreed within 0.13 meV per atom in nine of ten, but about one magnetic run in fifty ended in another state."}, "notes": ["A learned potential took the relaxation's first steps, and DFT finished it. No distortion of lower symmetry was looked for, except any that an order of spins or orbitals brings, so the crystal may be unstable against one.", "The hull is built from a list of measured and predicted phases of these elements, in the same method. Most of those were relaxed by a learned potential and then loosely by DFT, which in a few left the potential's cell as it was.", "In our tests the cohesive energies of 22 transition metals missed by 0.4 eV per atom on average, and a compound carries its elements' errors in proportion.", "The states at the Fermi level are averaged over about 0.1 eV.", "A label such as Pd1 counts that element's sites, in the structure's order.", "The formation energy is relative to ω-Zr (lower in r²SCAN than its usual form), fcc Pd (ferromagnetic in r²SCAN, unlike the real metal; the moments lower that metal by about 10 meV per Pd atom) and hcp Zn.", "Our list of phases has no other structure of this formula, so none was compared."], "caution": "Some of these results are doubtful; see the notes after them.", "structure": {"cell": {"a": 3.099, "c": 15.393}, "sites": [["Zr", "1a", 0, 0, 0], ["Pd", "2g", 0, 0, 0.2154], ["Pd", "2g", 0, 0, 0.4051], ["Zn", "1d", 0.5, 0.5, 0.5], ["Zn", "2h", 0.5, 0.5, 0.1228], ["Zn", "2h", 0.5, 0.5, 0.3096]], "relaxed_in": "r²SCAN", "before_relaxation": {"source": "a calculated one from the Alexandria database", "space_group": "P4/mmm", "cell": {"a": 3.133, "c": 15.571}, "sites": [["Zr", "1a", 0, 0, 0], ["Pd", "2g", 0, 0, 0.2145], ["Pd", "2g", 0, 0, 0.4048], ["Zn", "1d", 0.5, 0.5, 0.5], ["Zn", "2h", 0.5, 0.5, 0.1216], ["Zn", "2h", 0.5, 0.5, 0.309]]}}, "values": {"formation_energy_eV_per_atom": -0.523, "energy_above_hull_meV_per_atom": 42, "cohesive_energy_eV_per_atom": 3.47, "band_gap_eV": 0.0, "states_at_fermi_level_per_eV_per_atom": 0.39, "unenhanced_sommerfeld_coefficient_mJ_per_K2_per_mol_of_atoms": 0.91, "density_g_per_cm3": 9.48, "volume_Å3_per_atom": 14.78, "magnetic_order": "none", "dimensions_of_bonding": 3, "is_polar": false, "nearest_neighbours_Å": {"Pd–Zn": 2.61, "Zr–Zn": 2.89}, "neighbours": {"Zr": "8 Zn at 2.89 Å, 4 Zr at 3.10 Å and 2 Pd at 3.32 Å", "Pd1": "8 Zn (4 at 2.61 and 4 at 2.63 Å), 5 Pd (1 at 2.92 and 4 at 3.10 Å) and 1 Zr at 3.32 Å", "Pd2": "8 Zn (4 at 2.63 and 4 at 2.64 Å) and 6 Pd (2 at 2.92 and 4 at 3.10 Å)", "Zn1": "8 Pd at 2.63 Å and 6 Zn (2 at 2.93 and 4 at 3.10 Å)", "Zn2": "4 Pd at 2.61 Å, 5 Zn (1 at 2.87 and 4 at 3.10 Å) and 4 Zr at 2.89 Å", "Zn3": "8 Pd (4 at 2.63 and 4 at 2.64 Å) and 6 Zn (1 at 2.87, 1 at 2.93 and 4 at 3.10 Å)"}, "lowest_mixture_of_other_formulas": [{"formula": "PdZn", "space_group": "P4/mmm", "share_of_atoms": 0.667, "formation_energy_eV_per_atom": -0.596, "structure_is_from": "the Materials Project"}, {"formula": "ZrZn2", "space_group": "Fd-3m", "share_of_atoms": 0.2, "formation_energy_eV_per_atom": -0.374, "structure_is_from": "the Materials Project"}, {"formula": "ZrPd2Zn", "space_group": "Pmmn", "share_of_atoms": 0.133, "formation_energy_eV_per_atom": -0.7, "structure_is_from": "OQMD"}], "energy_above_that_mixture_meV_per_atom": 42}, "notes_on_the_results": {"notes": ["In a separate calculation of its elastic constants at 0 K, a strain lowered the structure's energy, so it came out mechanically unstable. These values are for it undistorted.", "No lower state came from starting with parallel or opposed spins. The first, coarse run had moments, which died in the relaxation."]}, "run_times": {"relaxation_and_ground_state": ["The learned potential PET-MAD, first guess at the structure, which DFT may not use (10 atoms): 12 s on 4 vCPUs (AMD EPYC).", "r²SCAN single point, 6 runs (10 atoms): from 12 s (256 k-points, light settings) to 20 s (256 k-points, spin-polarised, light settings) on 4 vCPUs (AMD EPYC), summing to 1.7 min.", "r²SCAN single point, 4 runs (20 atoms, 128 k-points, spin-polarised, light settings): 12 to 19 s each on 16 vCPUs (AMD EPYC), summing to 60 s.", "r²SCAN relaxation, 3 runs (10 atoms): from 13 s (288 k-points, spin-polarised, 5 steps) to 15 s (288 k-points, spin-polarised, 7 steps) on 16 vCPUs (AMD EPYC), summing to 42 s.", "r²SCAN single point with band energies (10 atoms, 324 k-points, bands at 162 k-points): 14 s on 16 vCPUs (AMD EPYC).", "Together these used 39 vCPU-minutes."]}}